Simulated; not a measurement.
{"formula": "LiCuUS4", "space_group": "Imm2", "property": "band gap", "method": {"name": "HSE06, without phonons or spin–orbit coupling", "program": "dft", "known_error": "We have no test on such magnets, and in our tests on four magnetic dioxides of actinides HSE06 missed the measured gap by 0.3 eV on average."}, "notes": ["Whether the gap is direct is judged in the zone of the magnetic cell, which is twice as large as the crystal's primitive cell and folds its bands.", "Spin–orbit coupling, which is left out, splits a partly filled f shell, and may change this gap markedly.", "The remaining notes are on the crystal's structure and ground state.", "A partly filled 5f shell has several states in r²SCAN, and a calculation can end in one that is up to 0.1 eV per atom above the lowest, with another gap and another ranking of the magnetic orders. An order of the 5f electrons can distort a crystal far more here than it really does: in our tests it strained a cubic one by 3.5%.", "The ground state's moments on uranium are the spins alone, without the orbital moments that spin–orbit coupling brings. The real moments on uranium, and their order, may be quite different, or they may vanish.", "r²SCAN puts the filled 5f levels of uranium too high and the empty ones too low, so the real gap may be much wider than r²SCAN's.", "r²SCAN can choose the wrong magnetic order, or give one to a crystal that really has none."], "caution": "Some of these results are doubtful; see the notes after them.", "values": {"band_gap_eV": 1.31, "gap_type": "indirect", "least_direct_gap_eV": 1.47, "band_gap_with_spin_orbit_eV": null}, "structure": {"cell": {"a": 7.003, "b": 8.03, "c": 10.357}, "sites": [["Li", "2a", 0, 0, 0], ["Li", "2b", 0, 0.5, 0.4024], ["Cu", "4c", 0.2472, 0, 0.4399], ["U", "4d", 0, 0.2492, 0.7041], ["S", "4c", 0.236, 0, 0.7447], ["S", "4c", 0.2618, 0, 0.1672], ["S", "4d", 0, 0.1928, 0.4526], ["S", "4d", 0, 0.3091, 0.9529]], "relaxed_in": "r²SCAN", "starting_structure": "a calculated one from the Alexandria database"}, "ground_state": {"method": "r²SCAN", "program": "dft", "energy_above_hull_meV_per_atom": 87, "band_gap_eV": 0.31, "band_gap_with_spin_orbit_eV": 0.29, "magnetic_order": "antiferromagnetic"}, "notes_on_the_results": {"notes": ["The moments change markedly in HSE06: one on Cu is 0.48 μB and has turned over, against 0.36 μB in r²SCAN.", "HSE06 with spin–orbit coupling isn't set up here for magnets. The change that the coupling makes in r²SCAN would leave a gap of 1.30 eV, but what it does to this partly filled shell there needn't hold in HSE06.", "The remaining notes are on the crystal's structure and ground state.", "The crystal's relaxation began in space group Imma with 14 atoms in the primitive cell, and didn't keep that symmetry."]}, "run_times": {"this_property": ["HSE06 single point with band energies (28 atoms, 16 k-points, bands at 4 k-points, spin-polarised): 73 min on 16 vCPUs (Intel Xeon).", "HSE06 single point with band energies (28 atoms, 16 k-points, bands at 4 k-points, spin-polarised): 8.9 min on 32 vCPUs (AMD EPYC).", "PBEsol+U single point, 2 runs (28 atoms, 4 k-points, spin-polarised): 15 s to 5.8 min each on 4 vCPUs.", "PBEsol+U search for the lowest filling of the orbitals (28 atoms, 4 k-points, spin-polarised, light settings): 4.2 min on 4 vCPUs (Intel Xeon).", "Together these used 25 vCPU-hours."]}}